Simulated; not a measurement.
{"formula": "Ti4In3Al", "space_group": "P4/mmm", "property": "Bader charges", "method": {"name": "r²SCAN, with Bader's analysis of the density", "program": "our DFT code", "known_error": "In our tests on over 100 crystals, our DFT code's and VASP's mean charges of an element differed by 0.01 e in the median, and by about 0.3 e at most, in perchlorates, where our DFT code's match a calculation with all the electrons."}, "notes": ["Sites are numbered by element in the order of the structure's list, and are given only where an element's atoms differ by 0.05 e or more.", "A Bader charge is not an oxidation state: in a salt it's usually smaller, and in an alloy it also counts how the atoms share the space.", "Our own script averages the atoms' charges, and gives any maximum of the density on a bond between two like atoms of a non-metal or metalloid to those atoms.", "Electrons between the atoms, as in an electride, count as an atom's unless the density has a maximum there.", "The remaining notes are on the crystal's structure and ground state.", "r²SCAN can give a metal moments that are too large, or that the real one lacks, and can choose the wrong order."], "caution": "The crystal's structure or ground state is in some doubt; see the notes after the results.", "values": {"mean_charges_e": {"Ti": 0.82, "In": -0.83, "Al": -0.79}, "charges_of_unlike_sites_e": {"Ti1": 0.86, "Ti2": 0.79}, "mean_basin_volumes_Å3": {"Ti": 13.8, "In": 24.0, "Al": 19.7}}, "structure": {"cell": {"a": 2.936, "c": 17.036}, "sites": [["Ti", "2g", 0, 0, 0.1289], ["Ti", "2g", 0, 0, 0.3885], ["In", "1c", 0.5, 0.5, 0], ["In", "2h", 0.5, 0.5, 0.2584], ["Al", "1d", 0.5, 0.5, 0.5]], "relaxed_in": "r²SCAN", "starting_structure": "a calculated one from the Alexandria database"}, "ground_state": {"method": "r²SCAN", "program": "our DFT code", "energy_above_hull_meV_per_atom": 5, "magnetic_order": "antiferromagnetic"}, "notes_on_the_results": {"notes": ["The remaining notes are on the crystal's structure and ground state.", "In its magnetic order, a distortion strains the crystal by up to 0.4%, which is averaged out in the structure that is given."]}, "run_times": {"this_property": ["Our DFT code, r²SCAN single point with Bader charges, 2 runs (16 atoms, 288 k-points, spin-polarised): 74 s to 1.9 min each on 16 vCPUs (AMD EPYC)."]}}